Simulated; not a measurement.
{"fragment": "N", "formula": "N", "covered_by": "PF3*, 3 in the cell, or 2.9 a nm²", "face": "Ru(0001)", "about": "Part of a network of reactions for the thermal atomic layer deposition of Ru on itself. The slab was cut from the crystal at rev-vdW-DF2's lattice (a = 2.711, c = 4.276 Å), and is 6.4 Å thick, with its lowest 50% of atoms held. In rev-vdW-DF2's tests of this slab with Cl, CO and an adatom, a finer k-mesh than the energies' moved an energy of adsorption by up to 0.01 eV (0.5%), a wider cell (where the site was the same) by 0.01 eV (0.6%), and more held layers by 0.07 eV (3.3%), where the percentages are of those energies' mean size.", "method": "Plane-wave PAW DFT in our DFT code. rev-vdW-DF2 made the structures and vibrations, from starts that learned potentials proposed, and r²SCAN+rVV10, optB88-vdW and RPBE are single points on those structures. optB88-vdW is close kin to rev-vdW-DF2, so their agreement shows little. RPBE has no dispersion, so it binds large fragments too weakly, to the slab and to each other. A star marks what is adsorbed. Energies are electronic, with no zero-point energy unless they say so. PET-MAD ran with D3 dispersion. The slab is Ru64, with its lowest 32 atoms held, in a cell of 1.02 nm² by 22.5 Å, with a dipole correction. Its k-mesh is 2×2 shifted for structures and 3×3 shifted for energies, which are extrapolated from a Gaussian smearing of 0.2 eV. Each energy had a search for lower electronic states. rev-vdW-DF2's also tested for a magnet, and the other methods have spin only where it found one. In a bond or a structure the slab's atoms are marked (s) and the layer's (l), and z is from the slab's highest atom under the layer alone. Atoms count as bonded within 1.22 times the sum of their covalent radii plus 0.1 Å, and hollows of different stacking aren't told apart. Wavenumbers are with the slab held still, so by the reduced mass the stretch of a bond to one of its atoms is too low, by up to about half where that atom is much the lighter. The layer is held still too, so the stretch of a heavy atom's bond to one of its light atoms can be several times too low. The layer's copies are spectators, and whatever the equation names is added to them. Every structure has that same count, which stay whole on the slab but are arranged anew, and its energy is taken against the layer alone, as its own search arranged it, which needn't be the lowest way. What is added can squeeze the spectators into the rest of a small cell, which can cost more than on a wide face at this coverage. Only a metal atom that is added, bare or in a complex, may bond to spectators, and not if one of its ligands is their like. Any other bond to one counts as another species, and so as another step. Whether such a layer would form, or last at a process's temperature, isn't tested here.", "the_layer_alone_in_rev-vdW-DF2": {"copies_by_their_bonds": {"P to 1 Ru": 3}}, "known_errors": ["Against 9 binding energies of H, O and small molecules on Ru, Rh and Ir, derived from measurements, the mean absolute error was 0.33 eV (29% of the mean size) in rev-vdW-DF2, 0.49 (43%) in r²SCAN+rVV10, 0.33 (29%) in optB88-vdW and 0.29 (25%) in RPBE. In rev-vdW-DF2, all of them were too strong. RPBE's error is mostly that of NH₃ and two alkanes, which it binds too weakly or not at all. In rev-vdW-DF2, 7 differences between them of over 0.2 eV (0.61 on average) were 25% off, and 100% had the right sign. So rev-vdW-DF2 missed our pass mark (0.2 eV and 25%, with differences under 50% off and 85% right in sign). Trends between faces are barely tested. No measured case had a halogen, a precursor or a large ligand, or was on Mo or a compound.", "That check is of clean faces. Among spectators only two values were checked, water's binding among O on Ru and CO's barrier to burning among O on Rh (with 0.44 of a layer, against the measured 0.5), and the mean absolute error was 0.18 eV (20% of the mean size) in rev-vdW-DF2, 0.33 (37%) in r²SCAN+rVV10, 0.18 (21%) in optB88-vdW and 0.27 (30%) in RPBE. These are too few for a pass.", "A lower arrangement may exist. A fragment that is no step's reactant has seldom had such a start.", "Of 161 random states and tops on covered faces, a search twice as long from another seed found one lower by over 0.1 eV for 29 (18%), by 1.12 eV at most, and only a higher one for 25. It found one for 1 of the 2 that had none.", "In 14 random cases with no spin in the narrower cells, VASP's r²SCAN+rVV10 gave the saddles' heights over their two ends within 0.008 eV of this program's on average (1.0% of their mean size), and 0.04 eV at worst."], "search": "The learned potential PET-MAD relaxed 72 starts, and then 32 changes to the lowest. Some were set aside, as it bonded to a spectator (7 starts). Another learned potential relaxed the lowest again. DFT relaxed 5 of the proposed structures.", "reaction": "NH3(g) → N* + 1.5 H2(g)", "its_energy_eV": {"covered": {"rev-vdW-DF2": -0.31, "r²SCAN+rVV10": -0.32, "optB88-vdW": -0.31, "RPBE": 0.16, "range": "0.48 eV, 175% of their mean size (0.01 eV without RPBE)", "signs": "differ, but only by RPBE's"}, "clean": {"rev-vdW-DF2": -0.37, "r²SCAN+rVV10": -0.38, "optB88-vdW": -0.38, "RPBE": 0.05}}, "rise_from_the_clean_face_eV": {"rev-vdW-DF2": 0.06, "r²SCAN+rVV10": 0.05, "optB88-vdW": 0.06, "RPBE": 0.1, "range": "0.05 eV, of values near zero (0.01 eV without RPBE)", "signs": "agree"}, "in_rev-vdW-DF2": {"bonded": "N to 3 Ru", "bonded_on_the_clean_face": "N to 3 Ru", "bonds_to_the_slab_Å": {"N1–Ru(s)": [1.91, 1.91, 1.92]}, "bader_charge_e": -0.84, "work_function_eV": {"the_layer_alone": 5.68, "with_it": 5.71}, "wavenumbers_cm-1": "477 480 545", "to_the_nearest_spectators_Å": ["N1–F(l) 3.58", "N1–F(l) 3.59", "N1–F(l) 3.60"], "structure_Å": "N1 0.00 0.00 0.93; Ru(s) -1.43 -0.81 -0.05; Ru(s) 0.00 1.64 -0.05; Ru(s) 1.41 -0.83 -0.05; F(l) 2.94 0.14 2.96; F(l) -1.34 -2.64 2.96; F(l) -1.63 2.48 2.96"}, "run_times": ["a search for a fragment's layers with the learned potential PET-MAD (96 atoms): 1,696 s on 16 vCPUs (AMD EPYC).", "anneals by molecular dynamics, and relaxations with a learned potential, and not DFT (76 atoms): 89 s on one shared H100.", "relaxations with a learned potential, and not DFT, 2 runs (76 to 77 atoms): 2 s each on one shared H100.", "rev-vdW-DF2 relaxation of a slab in our DFT code, 9 runs (76 to 77 atoms): 51 to 218 s each on 16 vCPUs (AMD EPYC, Intel Xeon).", "rev-vdW-DF2 single point on a slab in our DFT code, with a search for lower electronic states, 3 runs (76 to 77 atoms): 54 to 547 s each on 16 vCPUs (AMD EPYC, Intel Xeon).", "a search for a fragment's poses with the learned potential PET-MAD (65 atoms): 30 s on 16 vCPUs (AMD EPYC).", "a search for a fragment's poses among spectators with the learned potential PET-MAD (77 atoms): 238 s on 16 vCPUs (AMD EPYC).", "r²SCAN+rVV10 single point on a slab in our DFT code, with a search for lower electronic states, 2 runs (76 to 77 atoms): 126 to 446 s each on 16 vCPUs (AMD EPYC, Intel Xeon).", "optB88-vdW single point on a slab in our DFT code, with a search for lower electronic states, 2 runs (76 to 77 atoms): 47 to 53 s each on 16 vCPUs (AMD EPYC).", "RPBE single point on a slab in our DFT code, with a search for lower electronic states, 2 runs (76 to 77 atoms): 32 to 83 s each on 16 vCPUs (AMD EPYC, Intel Xeon).", "rev-vdW-DF2 force constants of an adsorbate by finite differences in our DFT code (77 atoms): 113 s on 16 vCPUs (Intel Xeon)."]}